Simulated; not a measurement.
{"formula": "VWCrMn", "space_group": "F-43m", "property": "optical response and colour of a metal", "method": {"name": "r²SCAN", "program": "dft", "known_error": "In our tests on 21 metals, its reflectance near 633 nm missed the measured one by 4 percentage points in the median, but by 19 to 28 in copper, TiN and AuAl₂, and in an earlier test by 38 in VN."}, "notes": ["The spectrum is that of independent particles, without local fields or spin–orbit coupling. The free electrons' damping isn't calculated, but taken as 0.1 eV. The transitions between bands are smeared by 0.1 eV, and their lifetimes, which would smooth peaks and dips, are left out.", "A reflectance is a flat surface's at normal incidence, and the colour is that of its mirror reflection in daylight. They and ε are means over polarisations. The film is free-standing and has that mean ε, and the sunlight is AM1.5G. The sphere is far smaller than the wavelength, and a value for a range is a mean over photon energy.", "These are the figures of the magnetic order that is given, and can change much with that order. The plasma energy and colour can be far off if the moments are false.", "The lowest plasmon is taken as the first energy at which ε₁ rises through zero with an ε₂ under 2, or under 5 if that zero is sharp. The strongest peak of energy loss can lie far higher. Over 8 eV ε₁ often grazes zero, so the plasmon can be many eV wide, and another zero could have counted. Its energy hasn't been tested against measurement.", "The remaining notes are on the crystal's structure and ground state.", "r²SCAN puts the magnetic metals Cr, Fe and Co too low in energy beside many of their compounds, so one that has been made can seem unstable, most of all where that element is among its competing phases.", "r²SCAN can give a metal moments that are too large, or that the real one lacks, and can choose the wrong order."], "structure": {"cell": {"a": 5.912}, "sites": [["V", "4a", 0, 0, 0], ["W", "4b", 0.5, 0.5, 0.5], ["Cr", "4c", 0.25, 0.25, 0.25], ["Mn", "4d", 0.75, 0.75, 0.75]], "relaxed_in": "r²SCAN", "starting_structure": "a calculated one from the Alexandria database"}, "values": {"unscreened_plasma_energy_of_free_electrons_eV": 4.87, "lowest_plasmon_eV": 11.23, "interband_onset_eV": null, "reflectance_percent": {"450 nm": 60, "550 nm": 59, "633 nm": 59, "650 nm": 59}, "permittivity_at_633_nm": {"ε1": 14, "ε2": 36}, "interband_ε2": {"0.5 eV": 41, "0.75 eV": 25, "1 eV": 29, "1.25 eV": 31, "1.5 eV": 28, "2 eV": 36, "3 eV": 28, "5 eV": 17}, "colour_CIELAB": {"L*": 81, "a*": 0, "b*": -1, "C*": 1}, "sunlight_absorbed_by_an_opaque_piece_percent": 41, "daylight_through_a_10_nm_film_percent": 11, "absorption_of_a_small_sphere_in_water_um2_per_um3": {"400 to 700 nm": 7.4, "700 to 1350 nm": 3.5}, "mean_interband_ε2_from_800_to_2500_nm": 29}, "ground_state": {"method": "r²SCAN", "program": "dft", "energy_above_hull_meV_per_atom": 137, "magnetic_order": "ferrimagnetic"}, "notes_on_the_results": {"notes": ["The mean ε₁ first rises through zero at 0.85 eV, but with an ε₂ of 29 that is too damped to count as a plasmon. The lowest zero that is sharp, or has little loss, is the plasmon at 11.23 eV.", "Up to 8 eV, the mean ε₂ of the transitions between bands has a local peak of 36 at 2.4 eV. It is already over 1 at 0.3 eV, the lowest energy that is looked at, so no onset is given. A clear window, in which it stays under 1 just above the plasmon, is looked for only where the plasmon lies under 5 eV.", "The absorption of a small sphere of it in water has no strong, clear peak between 0.5 and 5 eV, but rises to 23 μm² per μm³ by 5 eV. The sphere's plasmon needs ε₁ near −3.5 and a small ε₂."]}, "run_times": {"this_property": ["r²SCAN single point with independent-particle optics (4 atoms, 16×16×16 k-mesh, 67 bands, k·p interpolation between the k-points, spin-polarised): 1.7 min on 4 vCPUs (AMD EPYC)."]}}